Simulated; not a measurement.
{"formula": "AlPO4", "space_group": "P2_1", "property": "a calculation that gave no result", "of": {"calculation": "a switching path"}, "method": {"name": "a switching path, for the crystal as relaxed in r²SCAN", "program": "The DFT code for the ground state"}, "notes": ["The remaining notes are on the crystal's structure and ground state.", "A real form can lie above another if it is made at high pressure or temperature. DFT can also misrank two forms, as r²SCAN puts rutile above anatase, and hcp Co above bcc.", "The gap in r²SCAN is typically 20 to 30% too narrow, by our tests."], "caution": "The crystal's structure or ground state is in some doubt; see the notes after the results.", "structure": {"cell": {"a": 4.982, "b": 8.299, "c": 5.09, "beta": 119.03}, "sites": [["Al", "2a", 0.0743, 0, 0.3319], ["P", "2a", 0.2536, 0.6258, 0.3234], ["O", "2a", 0.0687, 0.5162, 0.418], ["O", "2a", 0.1501, 0.7994, 0.308], ["O", "2a", 0.203, 0.5718, 1.0158], ["O", "2a", 0.4049, 0.1149, 0.4502]], "relaxed_in": "r²SCAN", "starting_structure": "a calculated one from the Materials Project"}, "ground_state": {"method": "r²SCAN", "program": "dft", "energy_above_hull_meV_per_atom": 10, "magnetic_order": "none"}, "notes_on_the_results": {"notes": ["The polarisation would be the change from a reference, a non-polar structure halfway to the reversed crystal, and each near one that DFT was given couldn't be relaxed, or changed too far as it relaxed. The search went on to far references, which take a large shear, or a shift of over 1.2 Å for some atom or 0.56 Å as a root mean square, but any that DFT was given couldn't be relaxed, or changed too far as it relaxed. Of four far references that were found, DFT was given only the one that a learned potential, PET-OMat, chose after relaxing each itself. No value here is the potential's.", "The remaining notes are on the crystal's structure and ground state.", "The crystal lies 10 meV per atom above another structure of this formula, a measured one (COD 9010367) in space group P3_121."]}, "run_times": {"this_calculation": ["r²SCAN relaxation, 4 runs (12 atoms): from 8 s (72 k-points, 2 steps) to 39 s (48 k-points, 23 steps) on 4 vCPUs (AMD EPYC), summing to 83 s.", "r²SCAN relaxation, 2 runs (12 atoms, 288 k-points, 2 steps): 8 to 10 s each on 16 vCPUs (AMD EPYC).", "The learned potential PET-OMat, screening of polarisation-switching paths (12 atoms, 4 paths): 31 s on 4 vCPUs (AMD EPYC).", "Together these used 12 vCPU-minutes."]}}